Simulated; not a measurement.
{"formula": "CaPt2", "space_group": "Fd-3m", "property": "plasma frequency and Fermi velocity", "method": {"name": "r²SCAN", "program": "The DFT code and BoltzTraP2 26.3.1", "known_error": "In our tests on 28 metals, its plasma frequencies missed the measured ones by 13% in the median and were mostly too high, most of all in the magnets Fe and FeSn, at 1.7 and 2.6 times the measured."}, "notes": ["BoltzTraP2 interpolated the bands from 72 irreducible k-points. The sums over the Fermi surface are at 300 K, without spin–orbit coupling. The plasma frequency is Drude's, unscreened. All electrons are taken to have one mean free path λ, which isn't calculated. Correlations that make electrons heavier are left out."], "values": {"plasma_frequency_eV": 4.85, "rms_fermi_velocity_1e5_m_per_s": 4.95, "resistivity_times_mean_free_path_1e-16_ohm_m2": 11.4}, "structure": {"origin_choice": 2, "cell": {"a": 7.652}, "sites": [["Ca", "8a", 0.125, 0.125, 0.125], ["Pt", "16d", 0.5, 0.5, 0.5]], "relaxed_in": "r²SCAN", "starting_structure": "a calculated one from the Materials Project"}, "ground_state": {"method": "r²SCAN", "program": "dft", "energy_above_hull_meV_per_atom": 0, "magnetic_order": "none"}, "run_times": {"this_property": ["r²SCAN single point with band energies, 3 runs (6 atoms, 432 k-points): from 3 s (bands at 35 k-points) to 25 s (bands at 320 k-points) on 4 vCPUs, summing to 32 s.", "BoltzTraP2, band interpolation and Boltzmann transport, 2 runs (6 atoms, 6 bands): 5 s (35 irreducible k-points) and 6 s (72 irreducible k-points) on 4 vCPUs (AMD EPYC).", "Together these used 2.9 vCPU-minutes."]}}